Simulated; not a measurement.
{"formula": "ZrZnAl2", "space_group": "P4/mmm", "property": "optical response and colour of a metal", "method": {"name": "r²SCAN", "program": "dft", "known_error": "In our tests on 21 metals, its reflectance near 633 nm missed the measured one by 4 percentage points in the median, but by 19 to 28 in copper, TiN and AuAl₂, and in an earlier test by 38 in VN."}, "notes": ["The spectrum is that of independent particles, without local fields or spin–orbit coupling. The free electrons' damping isn't calculated, but taken as 0.1 eV. The transitions between bands are smeared by 0.1 eV, and their lifetimes, which would smooth peaks and dips, are left out.", "A reflectance is a flat surface's at normal incidence, and the colour is that of its mirror reflection in daylight. They and ε are means over polarisations. The film is free-standing and has that mean ε, and the sunlight is AM1.5G. The sphere is far smaller than the wavelength, and a value for a range is a mean over photon energy.", "The lowest plasmon is taken as the first energy at which ε₁ rises through zero with an ε₂ under 2, or under 5 if that zero is sharp. The strongest peak of energy loss can lie far higher. Over 8 eV ε₁ often grazes zero, so the plasmon can be many eV wide, and another zero could have counted. Its energy hasn't been tested against measurement."], "structure": {"cell": {"a": 4.077, "c": 4.021}, "sites": [["Zr", "1a", 0, 0, 0], ["Zn", "1c", 0.5, 0.5, 0], ["Al", "2e", 0, 0.5, 0.5]], "relaxed_in": "r²SCAN", "starting_structure": "a calculated one from the Materials Project"}, "values": {"unscreened_plasma_energy_of_free_electrons_eV": 5.62, "least_unscreened_plasma_energy_over_polarisations_eV": 5.51, "polarisation_of_plasmon_and_onset": "none, as they are those of the mean ε", "lowest_plasmon_eV": 15.97, "interband_onset_eV": 0.3, "reflectance_percent": {"450 nm": 52, "550 nm": 51, "633 nm": 48, "650 nm": 47}, "permittivity_at_633_nm": {"ε1": 10, "ε2": 18}, "interband_ε2": {"0.5 eV": 5.9, "0.75 eV": 11, "1 eV": 11, "1.25 eV": 12, "1.5 eV": 14, "2 eV": 18, "3 eV": 17, "5 eV": 14}, "colour_CIELAB": {"L*": 76, "a*": -3, "b*": -2, "C*": 3}, "sunlight_absorbed_by_an_opaque_piece_percent": 47, "daylight_through_a_10_nm_film_percent": 20, "width_of_hyperbolic_range_eV": 0.0, "absorption_of_a_small_sphere_in_water_um2_per_um3": {"400 to 700 nm": 12, "700 to 1350 nm": 7.5}, "mean_interband_ε2_from_800_to_2500_nm": 11}, "ground_state": {"method": "r²SCAN", "program": "dft", "energy_above_hull_meV_per_atom": 0, "magnetic_order": "none"}, "notes_on_the_results": {"notes": ["The free electrons' plasma energy is 5.62 eV (5.5 across c and 5.8 along c). The mean ε₁ first rises through zero at 1.19 eV, but with an ε₂ of 14 that is too damped to count as a plasmon. The lowest zero that is sharp, or has little loss, is the plasmon at 15.97 eV.", "Up to 8 eV, the mean ε₂ of the transitions between bands has local peaks of 23 at 2.4 eV and 14 at 5.2 eV. It first reaches 1 at 0.30 eV. A clear window, in which it stays under 1 just above the plasmon, is looked for only where the plasmon lies under 5 eV.", "Between 0.5 and 5 eV, a small sphere of it in water absorbs with its most prominent peak at 1.14 eV, where its cross-section for each volume is 9.2 μm² per μm³ and ε is −1.9 + 12i for the polarisation that absorbs most. By 5 eV that cross-section has risen further, to 37. The sphere's plasmon needs ε₁ near −3.5 and a small ε₂.", "From 4.45 eV to 4.96 eV, ε₁ is negative for one polarisation and positive for another, and that is the widest of several such stretches. But to count as hyperbolic it has to be larger in size than ε₂ in both, and no such range is 0.05 eV wide. Within that stretch it comes nearest at 4.72 eV, where ε is −0.61 + 13i across c and 0.79 + 15i along c."]}, "run_times": {"this_property": ["r²SCAN single point with independent-particle optics (4 atoms, 864 k-points, 42 bands, k·p interpolation between the k-points): 32 s on 4 vCPUs (AMD EPYC)."]}}